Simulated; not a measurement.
{"formula": "YAgTeSe", "space_group": "P2_1", "property": "electric field gradients and quadrupole couplings", "method": {"name": "r²SCAN+rVV10", "program": "dft", "known_error": "In our tests on 74 crystals, 83 quadrupole couplings of various elements lay typically 10% from the measured ones, and within 25% four times in five, though small ones can be far off."}, "notes": ["The gradients are for atoms at rest. Vzz is the tensor's principal value of largest size.", "Spin–orbit coupling is left out, which can move the gradients at and beside Te. In our tests it moved some heavy elements' by next to nothing, and Bi's in Bi₂Se₃ by over half.", "The remaining notes are on the crystal's structure and ground state.", "r²SCAN+rVV10 puts Cu's and Ag's filled d levels too high, so such a compound's gap is typically 0.6 to 1.1 eV too narrow, and can close."], "values": {"sites": {"Ag": {"Vzz_1e21_V_per_m2": 5.12, "asymmetry": 0.21, "Vzz_axis": "at 55° to its shortest bond (to Se)"}, "Y": {"Vzz_1e21_V_per_m2": 1.43, "asymmetry": 0.41}, "Te": {"Vzz_1e21_V_per_m2": 11.7, "asymmetry": 0.79}, "Se": {"Vzz_1e21_V_per_m2": 9.63, "asymmetry": 0.6}}}, "structure": {"cell": {"a": 4.435, "b": 6.944, "c": 6.935, "beta": 91.11}, "sites": [["Ag", "2a", 0.0024, 0, 0.2471], ["Y", "2a", 0.2107, 0.4832, 0.2757], ["Te", "2a", 0.2921, 0.1963, 0.9476], ["Se", "2a", 0.2717, 0.7889, 0.546]], "relaxed_in": "r²SCAN+rVV10", "starting_structure": "a calculated one from the Open Quantum Materials Database"}, "ground_state": {"method": "r²SCAN+rVV10", "program": "dft", "energy_above_hull_meV_per_atom": 48, "magnetic_order": "none"}, "notes_on_the_results": {"notes": ["By Löwdin's projections, Ag's d orbitals hold 9.88 electrons, and dxy + dx²−y² − (dxz + dyz)/2 − dz² is −0.02, with z along the axis of Vzz. These counts move charge from anions to cations, so they compare only between sites with like neighbours, and to about 0.03 electron. A positive imbalance makes Vzz more positive, but uneven p orbitals, which aren't counted, often outweigh it."]}, "run_times": {"this_property": ["r²SCAN+rVV10 single point with electric field gradients (8 atoms, 180 k-points): 38 s on 4 vCPUs (AMD EPYC).", "r²SCAN+rVV10 single point (8 atoms, 180 k-points): 49 s on 4 vCPUs (AMD EPYC).", "Together these used 5.8 vCPU-minutes."]}}